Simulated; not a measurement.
{"formula": "Ba2NbF8", "space_group": "Cm", "property": "surface energy and band edges", "of": {"face": "(1 3 -1)", "terminations": ["F, with F at 0.55 Å, F at 0.83 Å and F at 0.96 Å beneath it as cut", "F, with 2 F at 0.49 Å beneath it as cut"]}, "method": {"name": "r²SCAN on a slab, with HSE06 for the band edges that are marked so", "program": "dft"}, "notes": ["The cut breaks 13.4 Ba–F (2.61 to 2.79 Å) and 1.9 Nb–F (2.14 Å) bonds per nm², for the two new faces together.", "The slab's two sides differ, so its energy and stress are their means, and any pair of numbers is in the order of the terminations.", "The slab is bare and stoichiometric. A learned potential (PET-OMat) chose its cut and starting positions, from which r²SCAN relaxed it, with its middle held.", "The remaining notes are on the crystal's structure and ground state.", "r²SCAN can choose the wrong magnetic order, or give one to a crystal that really has none."], "caution": "Some of these results are doubtful; see the notes after them.", "structure": {"cell": {"a": 6.383, "b": 15.498, "c": 4.175, "beta": 124.74}, "sites": [["Ba", "4b", 0, 0.165, 0], ["Nb", "2a", 0.4882, 0, 0.0514], ["F", "2a", 0.1749, 0, 0.0623], ["F", "2a", 0.6073, 0, 0.6645], ["F", "4b", 0.2689, 0.4139, 0.3122], ["F", "4b", 0.2888, 0.1034, 0.7391], ["F", "4b", 0.5002, 0.2312, 0.4941]], "relaxed_in": "r²SCAN", "starting_structure": "a calculated one from the Alexandria database", "slab": {"atoms": 66, "thickness_A": 19.4, "surface_cell": {"a": 5.27, "b": 10.14, "gamma": 78.6}}}, "values": {"mean_surface_energy_J_per_m2": null, "ionisation_energy_eV": null, "electron_affinity_eV": null}, "ground_state": {"method": "r²SCAN", "program": "dft", "energy_above_hull_meV_per_atom": 55, "magnetic_order": "antiferromagnetic"}, "notes_on_the_results": {"notes": ["Those differ slightly, which adds to the error of any difference between the runs, and can by itself fail a check.", "The slab, or the cell that it's set against, may not have kept the crystal's state of spins and orbitals, since the slab has under a quarter of that cell's gap. So its figures are unreliable, and none is given as a value.", "The remaining notes are on the crystal's structure and ground state.", "Without a U, the gap in r²SCAN of a compound with moments on an open d shell can be several times too narrow."], "on_the_method": {"known_error": "None applies, since it gives no value."}}, "run_times": {"this_property": ["The learned potential PET-OMat, first guess at the structure, which DFT may not use (22 atoms): 10 s on 4 vCPUs (AMD EPYC).", "The learned potential PET-OMat, screening and relaxations of candidate slabs, 4 runs: from 2.1 min (at most 96 atoms, 1 face) to 8.9 min (at most 96 atoms, 11 faces) on 16 vCPUs (AMD EPYC), summing to 19 min.", "r²SCAN single point, 24 runs (spin-polarised): from 39 s (22 atoms, 108 k-points) to 12 min (66 atoms, 66 k-points, cell with vacuum) on 16 vCPUs (AMD EPYC), summing to 2.0 h.", "r²SCAN single point, 2 runs (110 atoms, 35 k-points, spin-polarised, cell with vacuum): 10 min each on 32 vCPUs (AMD EPYC).", "r²SCAN relaxation in a fixed cell, 12 runs (spin-polarised, cell with vacuum): from 2.5 min (44 atoms, 28 k-points, 2 steps) to 15 min (110 atoms, 20 k-points, 7 steps) on 16 vCPUs (AMD EPYC), summing to 73 min.", "r²SCAN single point with band energies, 4 runs (spin-polarised): from 15 s (22 atoms, 24 k-points, bands at 1 k-point) to 12 min (66 atoms, 77 k-points, bands at 29 k-points, cell with vacuum) on 16 vCPUs (AMD EPYC), summing to 25 min.", "r²SCAN single point with band energies (110 atoms, 35 k-points, bands at 17 k-points, spin-polarised, cell with vacuum): 13 min on 32 vCPUs (AMD EPYC).", "HSE06 single point with band energies (22 atoms, 24 k-points, bands at 4 k-points, spin-polarised): 76 s on 16 vCPUs (AMD EPYC).", "HSE06 single point, 4 runs (spin-polarised, cell with vacuum): from 5.3 min (44 atoms, 8 k-points) to 14 min (66 atoms, 6 k-points) on 16 vCPUs (AMD EPYC), summing to 31 min.", "r²SCAN single point, with its SCF unconverged (66 atoms, 24 k-points, spin-polarised, cell with vacuum): 40 min on 16 vCPUs (AMD EPYC).", "r²SCAN single point, 2 runs (66 atoms, spin-polarised, cell with vacuum): 55 min (77 k-points) and 2.4 h (24 k-points) on 32 vCPUs (AMD EPYC).", "Together these used 208 vCPU-hours.", "These runs were for 5 cuts of its faces together."]}}